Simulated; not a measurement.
{"formula": "AgHg2AlS4", "space_group": "I-42m", "property": "self-trapping of a carrier as a small polaron", "of": {"carrier": "hole"}, "method": {"name": "r²SCAN supercell at one k-point, searched from several distortions in PBEsol, with the carrier's self-interaction avoided by taking its energy from an orbital of the distorted, neutral cell and its forces from a run with a twentieth of it", "program": "VASP 6.6.1, with our DFT code for the permittivities", "known_error": "In 34 cases in oxides and halides, of which only three were free holes, it agreed with measurement on whether a carrier traps itself."}, "notes": ["A starting distortion around a single atom was calculated for S and Ag, and for no other element.", "The values leave out spin–orbit coupling.", "The remaining notes are on the crystal's structure and ground state.", "r²SCAN puts Cu's and Ag's filled d levels too high, so such a compound's gap is typically 0.6 to 1.1 eV too narrow, and can close."], "values": {"trapping_energy_eV": 0.0}, "structure": {"cell": {"a": 5.837, "c": 11.056}, "sites": [["Ag", "2a", 0, 0, 0], ["Hg", "4d", 0, 0.5, 0.25], ["Al", "2b", 0, 0, 0.5], ["S", "8i", 0.2283, 0.2283, 0.3865]], "relaxed_in": "r²SCAN", "starting_structure": "a calculated one, made by putting other elements into a structure from the Materials Project or the Crystallography Open Database and relaxing it with the learned potential PET-OMat"}, "ground_state": {"method": "r²SCAN", "program": "our DFT code", "energy_above_hull_meV_per_atom": 22, "magnetic_order": "none"}, "notes_on_the_results": {"notes": ["The supercell has 48 atoms, and its images lie 10.8 Å apart. In that cell, at one mean-value k-point, away from Γ, VASP relaxed four starting distortions with PBEsol, in which none bound the hole, and then the likeliest of them with r²SCAN. In r²SCAN, at that k-point, the undistorted cell's highest filled orbital is 51% on S, 40% on Ag and 9% on Hg, counting only what lies within spheres about the atoms.", "No self-trapped hole was found. From the likeliest starting structure it spread too far to count as localised in both functionals, even when the forces that it exerts on the atoms were artificially increased. So the trapping energy is given as 0. A large polaron, wider than the cell, isn't ruled out."]}, "run_times": {"this_property": ["Our DFT code, r²SCAN DFPT Γ-point phonons, permittivity and Born charges with their ground state (8 atoms, 147 k-points, 8×8×8 k-mesh for the density and further k-points of its own for the field's response): 38 s on 16 vCPUs (AMD EPYC).", "Our DFT code, r²SCAN DFPT Γ-point phonons with their ground state (8 atoms, 432 k-points): 45 s on 16 vCPUs (AMD EPYC).", "pydefect, finite-size charge corrections, 2 runs: 2 to 3 s each on 4 vCPUs."]}}